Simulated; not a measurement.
{"series": "On chlorides, heavier halides and chlorinated surfaces, a metal atom takes 1 SCH₃ in exchange for the surface's halide", "what_changes": "the surface", "about": "These values are gathered from the members' own records, and the series may have further members that aren't given here. A pair of members is compared in the methods that have both. The methods disagree on it if two put it in opposite orders, each by more than any stated margin, and it's otherwise too close to tell if one is within that margin. Signs are counted likewise. A percentage is null where the mean size is within the margin. Agreement between methods doesn't show that they're right.", "quantities": [{"quantity": "the energy to take up the last ligand from its acid, in eV"}, {"quantity": "the energy for the atom to leave with its ligands, in eV"}, {"quantity": "the energy of the whole removal from this site, in eV"}, {"quantity": "the energy of the whole removal from the bulk crystal, in eV", "methods_and_checks": ["A model of a step in thermal atomic layer etching. Materials and reagents are varied systematically, so this pair needn't be a known or workable etch. Each value is the energy of its equation's right side less the left, so a large positive one is a very unfavourable step. What isn't in square brackets is a gas. Each gas is the one written molecule, though some would condense or form dimers, as those of Al and Ga do strongly. Plane-wave PAW DFT, with no zero-point terms. Learned potentials proposed the structures, r²SCAN+rVV10 converged them, and any other method is a single point on those. RPBE has no dispersion term, so can put a state that dispersion binds, as it does a large adsorbed molecule, far too high. This sort missed our check against the temperatures at which chlorosilanes and TiCl₄ begin to etch fluoride powders, which tests only an order. Over 17 cases, the energy of an atom's whole removal from one flat face in r²SCAN+rVV10 put 28 of 38 like pairs (74%) in the measured order, where the mark was 75% and chance gives 50%. Those cases rest on seven slabs, and no other ligand or sort of surface was tested. With two or more ligands on the atom, one search alone can miss a far lower form. "], "members": [{"member": "CuCl(110)", "note": "[Cu's share of the crystal] + CH₃SH → Cu(SCH₃) + HCl. It doesn't depend on the face. Its own record lists a doubt.", "r²SCAN+rVV10": 2.98, "HSE06-D3(BJ)": 2.97, "rev-vdW-DF2": 2.46, "RPBE": 1.63, "ωB97M-V": 2.82}, {"member": "CuCl₂(001)", "note": "[Cu's share of the crystal] + CH₃SH → CuCl(SCH₃) + HCl. It doesn't depend on the face.", "r²SCAN+rVV10": 1.79, "HSE06-D3(BJ)": 1.96, "rev-vdW-DF2": 1.29, "RPBE": 0.3}, {"member": "LaCl₃(10-10)", "note": "[La's share of the crystal] + CH₃SH → LaCl₂(SCH₃) + HCl. It doesn't depend on the face.", "r²SCAN+rVV10": 4.35, "HSE06-D3(BJ)": 4.5, "rev-vdW-DF2": 4.02, "RPBE": 2.39, "ωB97M-V": 4.7}, {"member": "MgCl₂(10-14)", "note": "[Mg's share of the crystal] + CH₃SH → MgCl(SCH₃) + HCl. It doesn't depend on the face.", "r²SCAN+rVV10": 3.62, "HSE06-D3(BJ)": 3.64, "rev-vdW-DF2": 3.25, "RPBE": 2.36, "ωB97M-V": 3.6}, {"member": "MnCl₂(10-14)", "note": "[Mn's share of the crystal] + CH₃SH → MnCl(SCH₃) + HCl. It doesn't depend on the face.", "r²SCAN+rVV10": 3.02, "HSE06-D3(BJ)": 3.13, "rev-vdW-DF2": 2.55, "RPBE": 1.53, "ωB97M-V": 3.24}, {"member": "NiCl₂(10-14)", "note": "[Ni's share of the crystal] + CH₃SH → NiCl(SCH₃) + HCl. It doesn't depend on the face.", "r²SCAN+rVV10": 2.92, "HSE06-D3(BJ)": 2.96, "rev-vdW-DF2": 2.23, "RPBE": 1.12, "ωB97M-V": 3.11}], "agreement": {"margin": 0.03, "all methods but RPBE": {"on_each_member's_sign": {"agree": 6, "disagree": 0}, "on_each_pair's_order": {"agree": 14, "disagree": 1}}, "all methods": {"on_each_member's_sign": {"agree": 6, "disagree": 0}, "on_each_pair's_order": {"agree": 12, "disagree": 2, "too_close_to_tell": 1}}, "HSE06-D3(BJ) against r²SCAN+rVV10": {"on_each_member's_sign": {"agree": 6, "disagree": 0}, "on_each_pair's_order": {"agree": 14, "disagree": 0, "too_close_to_tell": 1}, "mean_difference": 0.08, "mean_absolute_difference_as_percent_of_the_mean_size": 2.7, "mean_absolute_difference_in_changes_between_members_as_percent_of_their_mean_size": 9.1}, "rev-vdW-DF2 against r²SCAN+rVV10": {"on_each_member's_sign": {"agree": 6, "disagree": 0}, "on_each_pair's_order": {"agree": 15, "disagree": 0}, "mean_difference": -0.48, "mean_absolute_difference_as_percent_of_the_mean_size": 15.4, "mean_absolute_difference_in_changes_between_members_as_percent_of_their_mean_size": 15.3}, "ωB97M-V against r²SCAN+rVV10": {"on_each_member's_sign": {"agree": 5, "disagree": 0}, "on_each_pair's_order": {"agree": 9, "disagree": 1}, "mean_difference": 0.116, "mean_absolute_difference_as_percent_of_the_mean_size": 5.6, "mean_absolute_difference_in_changes_between_members_as_percent_of_their_mean_size": 36.0}, "RPBE against r²SCAN+rVV10": {"on_each_member's_sign": {"agree": 6, "disagree": 0}, "on_each_pair's_order": {"agree": 13, "disagree": 1, "too_close_to_tell": 1}, "mean_difference": -1.56, "mean_absolute_difference_as_percent_of_the_mean_size": 50.1, "mean_absolute_difference_in_changes_between_members_as_percent_of_their_mean_size": 32.5}}}]}